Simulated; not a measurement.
{"formula": "C6H4CuN5", "space_group": "P-1", "property": "one free layer's structure and bands, and the energy to peel it off the crystal", "method": {"name": "r²SCAN+rVV10, with HSE06 for the gap that is marked so", "program": "dft", "known_error": "In our tests its exfoliation energies lay within the wide scatter of measurements for three crystals and 35% under the one measurement for a fourth, the gaps of 11 monolayers were on average a fifth narrower than tunnelling spectra give on a substrate (which itself narrows them), and the ionisation energies of three dichalcogenides were within 0.15 eV of the usual values on a substrate, so that with the narrow gaps their affinities came out 0.4 to 0.6 eV too large, while wide-gap BN's ionisation energy was 1.5 eV too small. Those tests were all without HSE06."}, "notes": ["Here k is in the reciprocal vectors of the layer's cell.", "The layer's values leave out spin–orbit coupling.", "The shortest contact between the crystal's layers is H–H.", "The layer was relaxed with about 14 Å of vacuum between its images, keeping its symmetry, and wasn't tested for distortions or unstable vibrations. Its cell is converged to about 0.3% by its stress, with any steps made between relaxations in fixed cells.", "The space group and the ground state are the bulk crystal's, as are the sizes of the errors in the later notes, though their warnings about the method hold for the layer too.", "The remaining notes are on the crystal's structure and ground state.", "The gap in r²SCAN+rVV10 is typically 20 to 30% too narrow, by our tests."], "caution": "Some of these results are doubtful; see the notes after them.", "structure": {"free_layer": {"layer_group_in_its_standard_setting": "p-1", "cell": {"a": 5.721, "b": 8.918, "gamma": 97.27}, "columns": ["element", "x", "y", "height_Å"], "atoms": [["Cu", 0.2229, 0.8749, -0.08], ["Cu", 0.7771, 0.1251, 0.08], ["C", 0.1853, 0.4214, -2.591], ["C", 0.101, 0.5594, -2.41], ["C", 0.0663, 0.2925, -2.018], ["C", 0.8962, 0.5626, -1.667], ["C", 0.793, 0.6995, -1.353], ["C", 0.7857, 0.4267, -1.141], ["C", 0.2143, 0.5733, 1.141], ["C", 0.2071, 0.3005, 1.353], ["C", 0.1037, 0.4374, 1.667], ["C", 0.9337, 0.7075, 2.018], ["C", 0.899, 0.4406, 2.41], ["C", 0.8147, 0.5786, 2.591], ["N", 0.8689, 0.2945, -1.289], ["N", 0.5606, 0.6986, -1.252], ["N", 0.9084, 0.8351, -1.011], ["N", 0.5298, 0.8364, -0.84], ["N", 0.7377, 0.9195, -0.692], ["N", 0.2623, 0.0805, 0.692], ["N", 0.4702, 0.1636, 0.84], ["N", 0.0916, 0.1649, 1.011], ["N", 0.4394, 0.3014, 1.252], ["N", 0.1311, 0.7055, 1.289], ["H", 0.3449, 0.4142, -3.156], ["H", 0.1932, 0.6624, -2.822], ["H", 0.1299, 0.1833, -2.113], ["H", 0.6293, 0.4258, -0.529], ["H", 0.3707, 0.5742, 0.529], ["H", 0.8701, 0.8167, 2.113], ["H", 0.8068, 0.3376, 2.822], ["H", 0.6551, 0.5858, 3.156]], "relaxed_in": "r²SCAN+rVV10"}, "bulk_crystal": {"cell": {"a": 5.751, "b": 7.613, "c": 7.973, "alpha": 69.9, "beta": 76.37, "gamma": 84.86}, "sites": [["Cu", "2i", 0.2261, 0.3663, 0.1181], ["C", "2i", 0.0476, 0.0711, 0.6925], ["C", "2i", 0.1393, 0.6389, 0.5525], ["C", "2i", 0.1613, 0.9103, 0.806], ["C", "2i", 0.1756, 0.1623, 0.515], ["C", "2i", 0.1838, 0.8676, 0.2534], ["C", "2i", 0.2767, 0.7186, 0.3782], ["N", "2i", 0.0575, 0.7464, 0.9158], ["N", "2i", 0.0844, 0.302, 0.3933], ["N", "2i", 0.2382, 0.6358, 0.9742], ["N", "2i", 0.3962, 0.9031, 0.796], ["N", "2i", 0.4408, 0.7314, 0.9016], ["H", "2i", 0.2063, 0.5242, 0.6554], ["H", "2i", 0.2895, 0.9358, 0.1178], ["H", "2i", 0.3541, 0.1151, 0.4669], ["H", "2i", 0.4556, 0.6665, 0.3396]], "relaxed_in": "r²SCAN+rVV10", "starting_structure": "a measured one from the Crystallography Open Database"}}, "values": {"exfoliation_energy_meV_per_Å2": 14.5, "exfoliation_energy_meV_per_atom": 23, "layer_band_gap_eV": 1.91, "layer_gap_is_direct": true, "layer_valence_top_at": "k = (0.5, 0)", "layer_conduction_bottom_at": "k = (0.5, 0)", "layer_band_gap_hse06_eV": 3.06, "layer_ionisation_energy_eV": 4.1, "layer_electron_affinity_eV": 2.19, "layer_magnetic_order": "none", "layer_thickness_between_outermost_nuclei_Å": 6.31, "layer_strain_when_freed_percent": {"least": -0.7, "greatest": 0.1}, "layer_spacing_in_the_crystal_Å": 6.26, "shortest_contact_between_layers_Å": 2.32}, "ground_state": {"method": "r²SCAN+rVV10", "program": "dft", "energy_above_hull_meV_per_atom": 272, "magnetic_order": "none"}, "notes_on_the_results": {"notes": ["Where the edges lie is less sure than the gap, since other valleys may come close.", "In HSE06, by the DFT code, at the same positions and without spin–orbit coupling, the layer's gap is 3.06 eV, direct or nearly so. The crystal's gap in HSE06 is 3.05 eV."]}, "run_times": {"this_property": ["r²SCAN+rVV10 single point, 12 runs (32 atoms): from 9 s to 19 s (both of those: 60 k-points) on 16 vCPUs, summing to 2.1 min.", "r²SCAN+rVV10 relaxation in a fixed cell, 7 runs (32 atoms): from 18 s (12 k-points, cell with vacuum, 8 steps) to 25 s (60 k-points, 8 steps) on 16 vCPUs (AMD EPYC), summing to 2.6 min.", "r²SCAN+rVV10 single point with band energies, 2 runs (32 atoms, 12 k-points, cell with vacuum): 22 s (bands at 62 k-points) and 25 s (bands at 47 k-points) on 16 vCPUs (AMD EPYC).", "HSE06 single point with band energies (32 atoms, 6 k-points, bands at 2 k-points, cell with vacuum): 26 s on 32 vCPUs (AMD EPYC).", "HSE06 single point with band energies (32 atoms, 36 k-points, bands at 2 k-points): 37 s on 16 vCPUs (AMD EPYC).", "Together these used 1.9 vCPU-hours."]}}